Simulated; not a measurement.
{"formula": "C9H6BrNO2", "space_group": "P2_1/c", "property": "band gap", "method": {"name": "HSE06, without phonons or spin–orbit coupling, but for the values that name the coupling", "program": "dft", "known_error": ""}, "notes": ["HSE06's band edges were sought on its k-mesh, at points where the ground state's bands lie at or near their edges, and where its own levels pointed to a narrower gap. So a place that symmetry doesn't fix is usually taken from those bands, and is only rough.", "Coordinates of k are in the reciprocal axes of the conventional cell."], "values": {"band_gap_eV": 3.87, "gap_type": "indirect, but nearly direct", "valence_top_at": "near k = (0, 0, 0.33)", "conduction_bottom_at": "Γ", "least_direct_gap_eV": 3.88, "least_direct_gap_at": "Γ", "band_gap_with_spin_orbit_eV": 3.87}, "structure": {"cell": {"a": 6.938, "b": 11.59, "c": 11.146, "beta": 110.43}, "sites": [["C", "4e", 0.093, 0.0483, 0.1746], ["C", "4e", 0.1319, 0.1957, 0.3425], ["C", "4e", 0.1481, 0.083, 0.3056], ["C", "4e", 0.2167, 0.0145, 0.4205], ["C", "4e", 0.2411, 0.0925, 0.5224], ["C", "4e", 0.2562, 0.6024, 0.9487], ["C", "4e", 0.3059, 0.0589, 0.65], ["C", "4e", 0.3166, 0.6385, 0.0751], ["C", "4e", 0.3412, 0.5578, 0.1727], ["H", "4e", 0.0577, 0.5792, 0.5604], ["H", "4e", 0.0765, 0.229, 0.7838], ["H", "4e", 0.1709, 0.2291, 0.0217], ["H", "4e", 0.2405, 0.6649, 0.8737], ["H", "4e", 0.3277, 0.1202, 0.7268], ["H", "4e", 0.345, 0.7291, 0.0987], ["O", "4e", 0.0344, 0.1179, 0.0836], ["O", "4e", 0.1054, 0.5635, 0.6557], ["N", "4e", 0.1896, 0.2012, 0.4712], ["Br", "4e", 0.4266, 0.61, 0.3453]], "relaxed_in": "r²SCAN+rVV10", "starting_structure": "a measured one from the Crystallography Open Database"}, "ground_state": {"method": "r²SCAN+rVV10", "program": "dft", "energy_above_hull_meV_per_atom": 238, "band_gap_eV": 3.16, "magnetic_order": "none"}, "notes_on_the_results": {"notes": ["At their nearest, the two edges' k-points lie 0.20 Å⁻¹ apart.", "Spin–orbit coupling doesn't change the gap in r²SCAN on this structure, and so is taken not to change HSE06's.", "The remaining notes are on the crystal's structure and ground state.", "Its volume ends 7% smaller than in the measured structure from which it began. The calculation leaves out thermal and zero-point expansion."]}, "run_times": {"this_property": ["HSE06 single point with band energies (76 atoms, 6 k-points, bands at 8 k-points): 34 s on 32 vCPUs (Intel Xeon).", "r²SCAN single point, 2 runs (76 atoms): 9 s (12 k-points) and 25 s (48 k-points) on 16 vCPUs (Intel Xeon).", "r²SCAN single point with band energies, 2 runs (76 atoms, 12 k-points): 30 s (bands at 39 k-points) and 42 s (bands at 55 k-points) on 16 vCPUs (Intel Xeon).", "r²SCAN+SOC single point with band energies (76 atoms, 12 k-points, with a search for the band edges over many further k-points): 45 s on 16 vCPUs (Intel Xeon).", "Together these used 58 vCPU-minutes.", "Of these, the runs added for a study of the band edges with spin–orbit coupling (methods run: r²SCAN, r²SCAN+SOC) used 40 vCPU-minutes.", "A calculation may also rest on runs that weren't added for it."]}}